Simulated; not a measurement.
{"formula": "Bi2(SeO3)2(SeO4)", "space_group": "C2/c", "property": "vacancy", "of": {"defect": "O vacancy", "site": ["O", "8f", 0.0927, 0.0121, 0.305], "charge": 0}, "method": {"name": "r²SCAN supercell, relaxed in a fixed cell", "program": "dft", "known_error": "In 25 pure metals the vacancy's energy was 0.3 eV from the measured one on average and up to 1.1 eV off, and O's in twelve oxides 0.8 eV and up to 1.9; no alloy or metallic compound was checked, and of magnetic compounds only two oxides, whose O vacancies were 0.3 and 0.9 eV too high."}, "notes": ["It is in a supercell of 120 atoms that repeats every 11.1 Å.", "In the compound the chemical potential of O is at most its element's, and wherever it is lower, the vacancy costs less by as much.", "Only the neutral defect was calculated, though in a crystal with a gap a charged one may cost less.", "An element's sites are numbered in the order in which the structure lists them.", "The values leave out spin–orbit coupling.", "The remaining notes are on the crystal's structure and ground state.", "With spin–orbit coupling a gap in r²SCAN is usually too narrow, so it needn't be nearer the real one than the gap without."], "caution": "The crystal's structure or ground state is in some doubt; see the notes after the results.", "values": {"formation_energy_with_its_atom_put_in_its_element_eV": 0.83, "the_same_with_no_atom_moved_eV": 1.7, "element_as": "O₂ molecules", "change_of_net_moment_muB": 0.0}, "structure": {"cell": {"a": 15.994, "b": 7.568, "c": 8.089, "beta": 112.99}, "sites": [["Bi", "8f", 0.18, 0.1536, 0.1505], ["Se", "4e", 0, 0.8911, 0.25], ["Se", "8f", 0.1261, 0.4271, 0.4675], ["O", "8f", 0.0196, 0.2282, 0.9318], ["O", "8f", 0.0927, 0.0121, 0.305], ["O", "8f", 0.1294, 0.3747, 0.2654], ["O", "8f", 0.1914, 0.2711, 0.6112], ["O", "8f", 0.2053, 0.3995, 0.0185]], "relaxed_in": "r²SCAN", "starting_structure": "a measured one from the Crystallography Open Database"}, "ground_state": {"method": "r²SCAN", "program": "dft", "energy_above_hull_meV_per_atom": 0, "magnetic_order": "none"}, "notes_on_the_results": {"notes": ["Of the sites that DFT relaxed, the cheapest is O2.", "Relaxing moves the nearest atom, Se, by 0.26 Å inwards. The only distance that shortens by 0.4 Å or more, to under 3.6 Å, is O–Se, from 4.18 to 3.57 Å.", "The crystal's gap in r²SCAN is 4.06 eV, and the vacancy leaves no level deep in it, and no free electrons or holes. Its filled levels lie in the valence band or near it, so any electrons that it frees lie that low, which doesn't rule out a deep donor.", "A learned potential (PET-OMat) gave DFT its first guesses, and found no other low minimum by pushing the atoms around this vacancy. From the undistorted crystal, DFT reached the same energy. Also relaxed: O1, 0.03 eV higher (its largest move is O's 0.31 Å). Further sites were relaxed only with that potential, which puts O3, O4 and O5 higher, though it can misrank them.", "The remaining notes are on the crystal's structure and ground state.", "The ground state's band edges weren't searched for again with spin–orbit coupling, so its gap with that may be too wide.", "Without spin–orbit coupling, a wide gap in r²SCAN of an oxide of Bi is typically within about 10% of the measured edge of absorption."]}, "run_times": {"this_property": ["The learned potential PET-OMat, relaxations of a supercell with a vacancy (119 atoms, 5 defect positions): 5.2 min on 16 vCPUs (Intel Xeon).", "r²SCAN relaxation in a fixed cell (119 atoms, 4 k-points, 8 steps): 58 s on 16 vCPUs (AMD EPYC).", "r²SCAN relaxation in a fixed cell, 4 runs (4 k-points): from 5 s (120 atoms, 7 steps) to 6 s (119 atoms, 10 steps) on one H100 GPU, summing to 22 s.", "r²SCAN single point, 5 runs (119 atoms, 4 k-points): from 23 s to 2.5 min (spin-polarised) on 16 vCPUs, summing to 6.5 min.", "r²SCAN single point, 8 runs: from 18 s (30 atoms, 48 k-points) to 8.2 min (119 atoms, 12 k-points) on 4 vCPUs, summing to 31 min.", "Together these used 5.4 vCPU-hours and 22 s of an H100.", "Its runs, timed or not, include those on the perfect crystal, but not any shared ones behind its element's energy."]}}